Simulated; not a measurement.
{"formula": "ZrNi6Ga", "space_group": "P4/mmm", "property": "optical response and colour of a metal", "method": {"name": "r²SCAN", "program": "dft", "known_error": "In our tests on 21 metals, its reflectance near 633 nm missed the measured one by 4 percentage points in the median, but by 19 to 28 in copper, TiN and AuAl₂, and in an earlier test by 38 in VN."}, "notes": ["The spectrum is that of independent particles, without local fields or spin–orbit coupling. The free electrons' damping isn't calculated, but taken as 0.1 eV. The transitions between bands are smeared by 0.1 eV, and their lifetimes, which would smooth peaks and dips, are left out.", "A reflectance is a flat surface's at normal incidence, and the colour is that of its mirror reflection in daylight. They and ε are means over polarisations. The film is free-standing and has that mean ε, and the sunlight is AM1.5G. The sphere is far smaller than the wavelength, and a value for a range is a mean over photon energy.", "These are the figures of the magnetic order that is given, and can change much with that order. The plasma energy and colour can be far off if the moments are false.", "The lowest plasmon is taken as the first energy at which ε₁ rises through zero with an ε₂ under 2, or under 5 if that zero is sharp. The strongest peak of energy loss can lie far higher. Over 8 eV ε₁ often grazes zero, so the plasmon can be many eV wide, and another zero could have counted. Its energy hasn't been tested against measurement."], "caution": "The crystal's structure or ground state is in some doubt; see the notes after the results.", "values": {"unscreened_plasma_energy_of_free_electrons_eV": 3.0, "polarisation_of_plasmon_and_onset": "none, as they are those of the mean ε", "lowest_plasmon_eV": 15.32, "interband_onset_eV": null, "reflectance_percent": {"450 nm": 56, "550 nm": 63, "633 nm": 67, "650 nm": 67}, "permittivity_at_633_nm": {"ε1": -8.7, "ε2": 35}, "interband_ε2": {"0.5 eV": 25, "0.75 eV": 36, "1 eV": 44, "1.25 eV": 49, "1.5 eV": 46, "2 eV": 33, "3 eV": 15, "5 eV": 7.7}, "plasmonic_quality_−ε1/ε2_at_633_nm": 0.25, "colour_CIELAB": {"L*": 83, "a*": 1, "b*": 6, "C*": 6}, "sunlight_absorbed_by_an_opaque_piece_percent": 38, "daylight_through_a_10_nm_film_percent": 17, "width_of_hyperbolic_range_eV": 0.0, "absorption_of_a_small_sphere_in_water_um2_per_um3": {"400 to 700 nm": 13, "700 to 1350 nm": 2.7}, "mean_interband_ε2_from_800_to_2500_nm": 41}, "structure": {"cell": {"a": 3.673, "c": 7.071}, "sites": [["Zr", "1a", 0, 0, 0], ["Ni", "1c", 0.5, 0.5, 0], ["Ni", "1d", 0.5, 0.5, 0.5], ["Ni", "4i", 0, 0.5, 0.2654], ["Ga", "1b", 0, 0, 0.5]], "relaxed_in": "r²SCAN", "starting_structure": "a guess, made by putting other elements into another crystal's structure, and relaxing or resizing it with learned potentials"}, "ground_state": {"method": "r²SCAN", "program": "dft", "energy_above_hull_meV_per_atom": 8, "magnetic_order": "ferromagnetic"}, "notes_on_the_results": {"notes": ["The mean ε₁ first rises through zero at 0.38 eV, but with an ε₂ of 35 that is too damped to count as a plasmon. The lowest zero that is sharp, or has little loss, is the plasmon at 15.32 eV.", "Up to 8 eV, the mean ε₂ of the transitions between bands has a local peak of 49 at 1.3 eV. It is already over 1 at 0.3 eV, the lowest energy that is looked at, so no onset is given. A clear window, in which it stays under 1 just above the plasmon, is looked for only where the plasmon lies under 5 eV.", "At 633 nm, depending on the polarisation, it reflects 66% across c and 68% along c, a contrast of 3 points by the unrounded values.", "The absorption of a small sphere of it in water has no strong, clear peak between 0.5 and 5 eV, but rises to 70 μm² per μm³ by 5 eV. The sphere's plasmon needs ε₁ near −3.5 and a small ε₂.", "From 3.29 eV to 3.93 eV, ε₁ is negative for one polarisation and positive for another, and that is the widest of several such stretches. But to count as hyperbolic it has to be larger in size than ε₂ in both, and no such range is 0.05 eV wide. Within that stretch it comes nearest at 3.48 eV, where ε is −1.9 + 14i across c and 1.0 + 12i along c.", "The remaining notes are on the crystal's structure and ground state.", "DFT often gives a metal weak moments that the real one lacks, so this one's may not be real."]}, "run_times": {"this_property": ["r²SCAN single point with independent-particle optics (8 atoms, 968 k-points, 484-point k-mesh for the optics, 136 bands, k·p interpolation between the k-points, spin-polarised): 2.9 min on 4 vCPUs (AMD EPYC)."]}}